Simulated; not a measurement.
{"formula": "Sc4TaRu5", "space_group": "P4/mmm", "property": "Bader charges", "method": {"name": "r²SCAN, with Bader's analysis of the density", "program": "our DFT code", "known_error": "In our tests on over 100 crystals, our DFT code's and VASP's mean charges of an element differed by 0.01 e in the median, and by about 0.3 e at most, in perchlorates, where our DFT code's match a calculation with all the electrons."}, "notes": ["Sites are numbered by element in the order of the structure's list, and are given only where an element's atoms differ by 0.05 e or more.", "A Bader charge is not an oxidation state: in a salt it's usually smaller, and in an alloy it also counts how the atoms share the space.", "Our own script averages the atoms' charges, and gives any maximum of the density on a bond between two like atoms of a non-metal or metalloid to those atoms.", "Electrons between the atoms, as in an electride, count as an atom's unless the density has a maximum there.", "The values leave out spin–orbit coupling."], "values": {"mean_charges_e": {"Sc": 1.49, "Ta": 1.32, "Ru": -1.45}, "charges_of_unlike_sites_e": {"Ru1": -1.52, "Ru2": -1.34, "Ru3": -1.53}, "mean_basin_volumes_Å3": {"Sc": 10.0, "Ta": 13.2, "Ru": 21.7}}, "structure": {"cell": {"a": 3.175, "c": 16.036}, "sites": [["Sc", "2g", 0, 0, 0.2025], ["Sc", "2g", 0, 0, 0.4005], ["Ta", "1a", 0, 0, 0], ["Ru", "1d", 0.5, 0.5, 0.5], ["Ru", "2h", 0.5, 0.5, 0.0934], ["Ru", "2h", 0.5, 0.5, 0.2979]], "relaxed_in": "r²SCAN", "starting_structure": "a calculated one from the Alexandria database"}, "ground_state": {"method": "r²SCAN", "program": "our DFT code", "energy_above_hull_meV_per_atom": 18, "magnetic_order": "none"}, "run_times": {"this_property": ["Our DFT code, r²SCAN single point with Bader charges (10 atoms, 512 k-points): 32 s on 4 vCPUs (AMD EPYC)."]}}